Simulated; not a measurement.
{"property": "energy of a planar fault in a random alloy", "host": "Cu", "host_structure": "fcc", "alloy": "Cu(1−x)Pd(x) at x = 0.083", "fault": "intrinsic stacking fault on (1 1 1)", "series": ["The intrinsic stacking fault on (1 1 1) in fcc Cu(1−x)Pd(x)", "The intrinsic stacking fault on (1 1 1) in fcc Cu with a guest on a twelfth of the sites of Cu"], "definition": "The energy is the excess over the same cell before it slips, for each unit of area. It's the mean over six planes, each slipped in turn, with no atoms changing places, and so with no segregation. The alloy is taken as random, in the host's structure, and needn't be stable so.", "method": "r²SCAN, with plane waves and PAW, in a leaning periodic cell of 72 atoms with no vacuum, and one fault in its 13 Å. The cell is a special quasirandom one of our own making, with as many guests in each plane, annealed so that their pairs, and the changes in those on slipping, are near a random alloy's. Its volume and atoms were relaxed. After each slip the atoms and the cell's height relaxed again. The plane waves faded out smoothly about a cutoff of 450 eV, with Gaussian smearing of 0.2 eV, and energies are taken to zero width. It was relaxed on 3×3×2 k-points, and its energy is on 6×6×4. The DFT code's search for lower electronic states ran on each final structure, on the coarser mesh, and included magnetic ones. PBEsol and RPBE repeated every slip as single points on r²SCAN's structures, at 360 and 360 eV. The structures were scaled by 0.997 for PBEsol and 1.027 for RPBE, which brings the pure host to that functional's own volume. There is no spin–orbit coupling, and no vibration or temperature. r²SCAN took 3 such cells, from different seeds, and the energy is their mean. The other methods took the first alone, and add r²SCAN's change from that to the mean. The details below are the first's.", "known_errors": "The changes from the pure host missed their check against six measured alloys, of Cu, Ag, Ni and Ge. All fell, as measured, but five fell too far, and the median error was 91% (19 mJ/m²). In Cu that can take the energy below zero, where the measured ones stay positive. The one semiconductor was GeSi, whose measured change is within its own error. Real alloys needn't be random. Denser k-meshes moved three metallic alloys' energies by about 2 mJ/m² or less, which is up to a third of a small one. Six pure metals in this short cell were within 3 mJ/m² of their own records, which is 16% for Ag. Dilute cells from different seeds can be alike, and then understate the error. ", "fault_energy_mJ_per_m2": {"r2SCAN": 62.4, "PBEsol": 60.8, "RPBE": 50.2}, "agreement": "The methods agree on the sign. They span 12.2, or 21% of their mean size.", "by_cell_r2SCAN_mJ_per_m2": [64.2, 60.7, 62.3], "by_slip_mJ_per_m2": {"r2SCAN": [50.7, 59.5, 41.5, 99.3, 63.8, 70.2], "PBEsol": [49.6, 58.6, 41.0, 96.4, 61.8, 67.8], "RPBE": [41.9, 48.8, 32.7, 81.0, 51.2, 56.1]}, "standard_deviation_of_single_slips_r2SCAN_mJ_per_m2": 19.9, "at_the_fault_r2SCAN": {"on_the_coarser_mesh_mJ_per_m2": 80.2, "expansion_along_the_normal_ang": 0.02, "bonds_across_a_plane": {"Cu–Cu": {"count": 30.3, "mean_ang": 2.554}, "Cu–Pd": {"count": 5.3, "mean_ang": 2.595}, "Pd–Pd": {"count": 0.3, "mean_ang": 2.673}}}, "before_the_slip_r2SCAN": {"a_ang": 3.611, "a_over_the_host's": 1.0099, "bonds_in_the_cell": {"Cu–Cu": {"count": 362.0, "mean_ang": 2.546}, "Cu–Pd": {"count": 68.0, "mean_ang": 2.588}, "Pd–Pd": {"count": 2.0, "mean_ang": 2.682}}, "mean_bader_charges_e": {"Cu": 0.03, "Pd": -0.38}, "cell_ang": [[7.66, -4.422, 0.0], [0.0, 8.845, 0.0], [0.0, 0.0, 12.509]], "atoms_ang": ["Cu 1.263 0.743 1.078", "Cu 2.545 2.945 1.046", "Cu 3.803 0.762 1.073", "Cu 5.090 2.990 1.044", "Pd 6.380 0.747 1.041", "Cu 0.026 7.392 1.045", "Cu 1.299 5.143 1.040", "Cu 2.549 -1.502 1.070", "Cu 3.799 5.138 0.993", "Cu 5.066 -1.474 1.002", "Cu 6.393 -3.698 1.011", "Cu 0.001 2.921 1.059", "Cu 2.549 1.477 3.126", "Cu 3.793 3.648 3.127", "Cu 5.085 1.488 3.164", "Cu 6.396 3.643 3.117", "Cu 0.018 5.913 3.161", "Cu 1.286 -0.742 3.123", "Cu 2.512 5.892 3.131", "Cu 3.821 -0.709 3.121", "Pd 5.079 -2.973 3.086", "Cu 6.396 -0.714 3.151", "Cu 0.034 1.457 3.111", "Cu 1.267 3.689 3.123", "Cu -0.002 -0.058 5.164", "Cu 1.333 2.251 5.170", "Cu 2.584 -0.010 5.160", "Cu 3.829 2.205 5.221", "Cu 5.102 0.022 5.219", "Cu 6.379 2.200 5.219", "Cu 0.036 4.469 5.224", "Cu 1.286 6.645 5.220", "Cu 2.565 4.440 5.208", "Cu 3.807 -2.204 5.234", "Cu 5.092 4.370 5.232", "Pd 6.426 -2.206 5.275", "Pd 1.299 0.727 7.236", "Cu 2.586 2.992 7.290", "Cu 3.872 0.734 7.287", "Cu 5.101 2.929 7.300", "Cu 6.387 0.734 7.294", "Cu -0.020 7.330 7.290", "Cu 1.295 5.181 7.298", "Cu 2.577 -1.505 7.290", "Cu 3.835 5.162 7.298", "Cu 5.103 -1.468 7.339", "Cu 6.341 -3.740 7.326", "Cu 0.036 3.022 7.331", "Cu 2.600 1.521 9.368", "Cu 3.844 3.700 9.378", "Cu 5.104 1.476 9.373", "Cu 6.362 3.648 9.380", "Cu -0.005 5.881 9.372", "Cu 1.257 -0.800 9.366", "Cu 2.554 5.898 9.382", "Cu 3.828 -0.738 9.346", "Cu 5.064 -2.941 9.391", "Cu 6.361 -0.701 9.381", "Pd -0.021 1.492 9.441", "Cu 1.309 3.726 9.384", "Cu -0.038 -0.029 11.503", "Cu 1.281 2.256 11.515", "Pd 2.540 0.000 11.463", "Cu 3.855 2.249 11.471", "Cu 5.113 0.001 11.423", "Cu 6.380 2.226 11.432", "Cu 0.012 4.404 11.433", "Cu 1.254 6.585 11.469", "Cu 2.560 4.419 11.455", "Cu 3.825 -2.240 11.454", "Cu 5.109 4.432 11.452", "Cu 6.351 -2.189 11.511"]}, "run_times": ["r²SCAN relaxation of the perfect crystal, in the DFT code (1 atoms): 12 s on 8 vCPUs (AMD EPYC).", "r²SCAN relaxation and single point of the perfect alloy, in the DFT code, 3 runs (72 atoms): 557 to 669 s each on 16 vCPUs (AMD EPYC).", "r²SCAN relaxation and single point of the alloy, slipped on one plane, in the DFT code, 18 runs (72 atoms): 484 to 641 s each on 16 vCPUs (AMD EPYC).", "PBEsol search for the perfect crystal's volume, in the DFT code (1 atoms): 4 s on 8 vCPUs (AMD EPYC).", "PBEsol single points on r²SCAN's structures, in the DFT code, 7 runs (72 atoms): 196 to 271 s each on 16 vCPUs (AMD EPYC).", "RPBE search for the perfect crystal's volume, in the DFT code (1 atoms): 6 s on 8 vCPUs (AMD EPYC).", "RPBE single points on r²SCAN's structures, in the DFT code, 7 runs (72 atoms): 170 to 199 s each on 16 vCPUs (AMD EPYC)."]}